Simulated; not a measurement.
{"formula": "Pb2Sb2O7", "space_group": "Ima2", "property": "quasiparticle band gap", "method": {"name": "G₀W₀ from r²SCAN, without phonons or spin–orbit coupling, but for the values that name the coupling", "program": "dft", "known_error": "In our tests on nine simple compounds of Tl, Pb or Bi, G₀W₀ from r²SCAN was 0.3 eV too wide on average with spin–orbit coupling."}, "notes": ["For the gap with spin–orbit coupling, each band edge is moved as the coupling moves it in r²SCAN.", "Excitons absorb light below this gap: by some tens of meV in a covalent semiconductor, by up to several tenths of an eV in an oxide, and by 1 to 4 eV where molecular ions or separate groups, such as NO₂⁻ or VO₄³⁻, hold them.", "The DFT code gives the quasiparticle levels, and our own scripts extrapolate them in plane waves and k-points and interpolate them onto a denser mesh of k-points.", "Coordinates of k are in the reciprocal axes of the conventional cell."], "values": {"band_gap_eV": 3.67, "gap_type": "indirect", "valence_top_at": "Γ", "conduction_bottom_at": "near k = (0, 0.33, 0)", "least_direct_gap_eV": 3.78, "least_direct_gap_at": "Γ", "numerical_error_eV": 0.08, "quasiparticle_weight_at_valence_top": 0.77, "quasiparticle_weight_at_conduction_bottom": 0.81, "gap_between_the_same_states_in_r²SCAN_eV": 2.43, "gap_between_the_same_states_with_bare_exchange_eV": 10.4, "band_gap_with_spin_orbit_eV": 3.62, "least_direct_gap_with_spin_orbit_eV": 3.78}, "structure": {"cell": {"a": 10.47, "b": 7.903, "c": 7.505}, "sites": [["Pb", "4a", 0, 0, 0], ["Pb", "4b", 0.25, 0.2072, 0.2797], ["Sb", "4a", 0, 0, 0.5134], ["Sb", "4b", 0.25, 0.7477, 0.2613], ["O", "4b", 0.25, 0.6587, 0.5122], ["O", "8c", 0.0891, 0.2136, 0.5063], ["O", "8c", 0.1159, 0.577, 0.2132], ["O", "8c", 0.1215, 0.572, 0.8142]], "relaxed_in": "r²SCAN", "starting_structure": "a calculated one from the Materials Project"}, "ground_state": {"method": "r²SCAN", "program": "dft", "energy_above_hull_meV_per_atom": 4, "band_gap_eV": 2.42, "band_gap_with_spin_orbit_eV": 2.36, "magnetic_order": "none"}, "notes_on_the_results": {"notes": ["At their nearest, the two edges' k-points lie 0.27 Å⁻¹ apart.", "On 16 k-points, with the screening and the empty bands cut off at 100 eV, G₀W₀'s gap is an unconverged 3.58 eV. Extrapolating the mesh, from 8 and 16 points, changes that by 0.00 eV. Extrapolating the basis, by runs with harder PAW files and cutoffs of up to 260 eV on a coarser mesh, and by a remainder that is fitted to higher cutoffs in small cells, changes it by +0.09 eV. An edge lies between the mesh's points, where the correction is interpolated. The numerical error is about ±0.08 eV, mostly from the basis."]}, "run_times": {"this_property": ["G₀W₀@r²SCAN quasiparticle energies with their ground state, 4 runs (22 atoms): from 8 s (1 k-point, 805 bands, 100 eV screening cutoff) to 59 s (2×2×2 k-mesh, 805 bands, 100 eV screening cutoff) on 4 vCPUs (Intel Xeon), summing to 2.2 min.", "G₀W₀@r²SCAN quasiparticle energies with their ground state, 2 runs (22 atoms): 25 s (16 k-points, 805 bands, 100 eV screening cutoff) and 43 s (1 k-point, 3,084 bands, 260 eV screening cutoff) on 16 vCPUs (Intel Xeon).", "r²SCAN single point with band energies, 2 runs (22 atoms, 3×3×3 k-mesh): 12 s (bands at 1 k-point) and 23 s (bands at 2 k-points) on 4 vCPUs (Intel Xeon).", "r²SCAN+SOC single point with band energies (22 atoms, 3×3×3 k-mesh, with a search for the band edges over many further k-points): 30 s on 16 vCPUs (Intel Xeon).", "Together these used 37 vCPU-minutes."]}}